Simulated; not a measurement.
{"formula": "La3Pd2Pt7", "space_group": "R-3m", "property": "relaxed structure and formation energy", "method": {"name": "r²SCAN", "program": "our DFT code", "known_error": "On alloys and other crystals with few anions or none in our tests, it missed measured formation enthalpies by 0.05 eV per atom and volumes by 1.5% on average. Its competing phases and elements may have used any of our builds. Put on one zero, their energies agreed within 0.13 meV per atom in nine of ten, but about one magnetic run in fifty ended in another state."}, "notes": ["A learned potential took the relaxation's first steps, and DFT finished it. No distortion of lower symmetry was looked for, except any that an order of spins or orbitals brings, so the crystal may be unstable against one.", "The values with spin–orbit coupling rest on a further run, with no atom moved. All the others leave it out. In our tests on six compounds, our DFT code and VASP differed by 0.01 eV per atom on average in the coupling's effect on the formation energy.", "The hull is built from a list of measured and predicted phases of these elements, in the same method. Most of those were relaxed by a learned potential and then loosely by DFT, which in a few left the potential's cell as it was.", "In our tests the cohesive energies of 22 transition metals missed by 0.4 eV per atom on average, and a compound carries its elements' errors in proportion.", "The states at the Fermi level are averaged over about 0.1 eV.", "A label such as La1 counts that element's sites, in the structure's order.", "The formation energy is relative to double hcp La, fcc Pd (ferromagnetic in r²SCAN, unlike the real metal; the moments lower that metal by about 10 meV per Pd atom) and fcc Pt.", "Our list of phases has no other structure of this formula, so none was compared."], "structure": {"cell": {"a": 5.443, "c": 27.073}, "sites": [["La", "3a", 0, 0, 0], ["La", "6c", 0, 0, 0.1389], ["Pd", "6c", 0, 0, 0.3326], ["Pt", "3b", 0, 0, 0.5], ["Pt", "18h", 0.1655, 0.8345, 0.2493]], "relaxed_in": "r²SCAN", "before_relaxation": {"source": "a calculated one from the Alexandria database", "space_group": "R-3m", "cell": {"a": 5.482, "c": 27.141}, "sites": [["La", "3a", 0, 0, 0], ["La", "6c", 0, 0, 0.139], ["Pd", "6c", 0, 0, 0.3327], ["Pt", "3b", 0, 0, 0.5], ["Pt", "18h", 0.1653, 0.8347, 0.2489]]}}, "values": {"formation_energy_eV_per_atom": -1.001, "energy_above_hull_meV_per_atom": 0, "cohesive_energy_eV_per_atom": 5.98, "band_gap_eV": 0.0, "states_at_fermi_level_per_eV_per_atom": 0.69, "unenhanced_sommerfeld_coefficient_mJ_per_K2_per_mol_of_atoms": 1.63, "density_g_per_cm3": 14.31, "volume_Å3_per_atom": 19.3, "magnetic_order": "none", "formation_energy_with_spin_orbit_eV_per_atom": -0.979, "band_gap_with_spin_orbit_eV": 0.0, "states_at_fermi_level_with_spin_orbit_per_eV_per_atom": 0.7, "dimensions_of_bonding": 3, "is_polar": false, "nearest_neighbours_Å": {"Pt–Pt": 2.7, "Pd–Pt": 2.74, "La–Pt": 3.1, "La–Pd": 3.14}, "neighbours": {"La1": "6 Pd at 3.14 Å, 12 Pt at 3.55 Å and 2 La at 3.76 Å", "La2": "12 Pt (6 at 3.10, 3 at 3.23 and 3 at 3.37 Å) and 4 La (3 at 3.48 and 1 at 3.76 Å)", "Pd": "6 Pt (3 at 2.74 and 3 at 2.79 Å), 3 La at 3.14 Å and 3 Pd at 3.14 Å", "Pt1": "6 Pt at 2.74 Å and 6 La at 3.23 Å [icosahedron]", "Pt2": "5 Pt (2 at 2.70 and 3 at 2.74 Å), 2 Pd at 2.74 and 2.79 Å and 5 La (2 at 3.10, 1 at 3.37 and 2 at 3.55 Å) [icosahedron]"}, "lowest_mixture_of_other_formulas": [{"formula": "La7Pt16", "space_group": "I-42m", "share_of_atoms": 0.426, "formation_energy_eV_per_atom": -1.148, "structure_is_by_analogy": true}, {"formula": "LaPdPt2", "space_group": "R-3m", "share_of_atoms": 0.296, "formation_energy_eV_per_atom": -0.972, "structure_is_from": "Alexandria"}, {"formula": "LaPd2Pt3", "space_group": "P6/mmm", "share_of_atoms": 0.278, "formation_energy_eV_per_atom": -0.776, "structure_is_from": "OQMD"}], "energy_above_that_mixture_meV_per_atom": -8}, "notes_on_the_results": {"notes": ["The relaxed crystal is itself among the listed phases, one from Alexandria.", "No lower state came from starting with parallel or opposed spins."]}, "run_times": {"relaxation_and_ground_state": ["The learned potential PET-MAD, first guess at the structure, which DFT may not use (12 atoms): 9 s on 4 vCPUs (AMD EPYC).", "Our DFT code, r²SCAN single point, 8 runs (12 atoms): from 13 s (49 k-points, spin-polarised) to 33 s (196 k-points, spin-polarised, light settings) on 4 vCPUs (AMD EPYC), summing to 3.1 min.", "Our DFT code, r²SCAN single point, 4 runs (spin-polarised, light settings): from 16 s to 23 s (both of those: 12 atoms, 196 k-points) on 16 vCPUs (AMD EPYC), summing to 77 s.", "Our DFT code, r²SCAN relaxation, 2 runs (12 atoms, 4 steps): 11 s (196 k-points) and 17 s (500 k-points) on 16 vCPUs (AMD EPYC).", "Our DFT code, r²SCAN single point with band energies (12 atoms, 196 k-points, bands at 98 k-points): 12 s on 16 vCPUs (AMD EPYC).", "Our DFT code, r²SCAN single point with density of states (12 atoms, 108 k-points, 864-point k-mesh for the density of states): 13 s on 16 vCPUs (AMD EPYC).", "Our DFT code, r²SCAN+SOC single point with density of states (12 atoms, 108 k-points, 864-point k-mesh for the density of states): 33 s on 16 vCPUs (AMD EPYC).", "Together these used 56 vCPU-minutes."]}}